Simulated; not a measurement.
{"formula": "HgCdTe2", "space_group": "Cm", "property": "a calculation that gave no result", "of": {"calculation": "the electrons' response", "settings": {"functional": "hse06"}}, "method": {"name": "the electrons' response in HSE06, for the crystal as relaxed in r²SCAN+rVV10", "program": "dft"}, "notes": ["The remaining notes are on the crystal's structure and ground state.", "The ground state's two gaps alone don't show whether spin–orbit coupling has inverted the bands.", "With spin–orbit coupling a gap in r²SCAN+rVV10 is usually too narrow, unless the bands are inverted, so it needn't be nearer the real one than the gap without."], "caution": "The crystal's structure or ground state is in some doubt; see the notes after the results.", "structure": {"cell": {"a": 17.09, "b": 4.605, "c": 7.965, "beta": 117.7}, "sites": [["Hg", "2a", 0, 0, 0], ["Hg", "2a", 0.25, 0, 0.5845], ["Cd", "2a", 0.4999, 0, 0.4989], ["Cd", "2a", 0.7499, 0, 0.0842], ["Te", "2a", 0.1871, 0, 0.1875], ["Te", "2a", 0.437, 0, 0.77], ["Te", "2a", 0.6866, 0, 0.688], ["Te", "2a", 0.9367, 0, 0.271]], "relaxed_in": "r²SCAN+rVV10", "starting_structure": "a calculated one from the Alexandria database"}, "ground_state": {"method": "r²SCAN+rVV10", "program": "dft", "energy_above_hull_meV_per_atom": 9, "magnetic_order": "none"}, "notes_on_the_results": {"notes": ["The hybrid's run starts from a semilocal one with whole bands filled, and that did not reach self-consistency, as can happen where it has no gap.", "The remaining notes are on the crystal's structure and ground state.", "Another structure of this formula, one from the Materials Project in space group R3m, lies 5 meV per atom below the crystal.", "In r²SCAN+rVV10, a gap as narrow as this crystal's is often half the real one, or less."]}, "run_times": {"this_calculation": ["HSE06 single point (8 atoms, 36 k-points): 36 s on 16 vCPUs (AMD EPYC).", "HSE06 DFPT permittivity and Born charges with their ground state, with its SCF unconverged, 2 runs (8 atoms, 36 k-points): 23 to 47 s each on 32 vCPUs (AMD EPYC).", "Together these used 47 vCPU-minutes."]}}